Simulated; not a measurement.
{"material": "amorphous Ge₄₀Ga₂₅Se₃₅", "family": "infrared chalcogenide glasses", "design": {"base": "Se", "second": "Ge", "second_percent": 40, "third": "Ga", "third_percent": 25, "fourth": null, "fourth_percent": 0}, "nominal_atomic_percent": {"Ga": 25.0, "Ge": 40.0, "Se": 35.0}, "method": "One cell of this glass, which learned potentials quenched from the melt and DFT then relaxed. One cell's values scatter about the glass's. The melts were cooled under a load, which was chosen to bring six trial glasses near their measured densities. So fast a quench leaves more disorder than a real glass has, and the composition may really crystallise or unmix. VASP then calculated the cells in r²SCAN+rVV10 at one k-point, without spin. A cell counts as relaxed if no force is over 0.15 eV/Å. A learned potential proposes how the ions follow a strain or a field, and directions in which it slides are pinned. That can leave one cell's modulus a fifth too high. The moduli are Voigt's averages, an upper bound. Neighbours are counted within 0.4 Å of the sum of their covalent radii but not across four-membered rings, and their means are over the atoms. The mean bond length averages each kind of bond's median. The formation energy is from the elements' crystals and molecules, whose runs had their own cutoff and k-meshes, with no correction. The electrons' responses are plain r²SCAN's. The spectrum is of independent electrons on a finer mesh, with the empty bands raised by HSE06's shift. Tauc's line is fitted where α is 100,000 to 400,000 per cm. The index is at 1550 nm, from that spectrum alone. The index leaves out the defects' absorption, below the Tauc gap or under 0.25 eV in r²SCAN. A nearly gapless cell's index can be a fifth from the others'.", "check_against_measurements": {"summary": "Against measurements on chalcogenide films and glasses, this method's mean error, and its root-mean-square error in a change, were: density 3% low and 4% (32 cases, and 1 with no value); Young's modulus 14% low and 20% (32 cases); index 7% high and 11% (18 cases); dielectric constant κ 4% high and 24% (8 cases, and 2 with no value); Tauc gap 22% low and 29% (27 cases). Over amorphous materials of all sorts, they were 1% high and 2% for 50 bond lengths, and 1% high and 13% for 53 coordination numbers. Between like materials the Tauc gap did no better than predicting no change. There were too few cases to judge dielectric constant κ. No formation energy or thermal conductivity was compared.", "properties": {"density": {"bar": "met", "least_change_taken_as_resolved": "10%"}, "Young's modulus": {"bar": "missed, with an error in a change of 20%, against a bar of 13% and 44% for predicting no change", "least_change_taken_as_resolved": "22%"}, "refractive index": {"bar": "missed, with an error in a change of 11%, against a bar of 3.5% and 22% for predicting no change", "least_change_taken_as_resolved": "13%"}, "mean bond length": {"bar": "missed, with an error in a change of 2.7% among films, against a bar of 2% and 22% for predicting no change", "least_change_taken_as_resolved": "4%"}, "mean coordination number": {"bar": "missed, with an error in a change of 13% (15% among films), against a bar of 10% and 69% for predicting no change", "least_change_taken_as_resolved": "17%"}}, "failed": {"Tauc gap, between like materials": "an error in a change of 29%, against a bar of 9% and 24% for predicting no change"}}, "atoms_in_the_cell": {"Ga": 26, "Ge": 41, "Se": 36}, "density_g_per_cm3": 4.995, "youngs_modulus_gpa": 57.298, "mean_coordination": 3.573, "mean_bond_length_angstrom": 2.472, "formation_energy_ev_per_atom": -0.218, "static_dielectric_constant": 16.729, "refractive_index": 3.603, "tauc_gap_ev": 0.978, "bulk_modulus_gpa": 36.722, "shear_modulus_gpa": 23.105, "electronic_dielectric_constant": 11.385, "hse06_gap_between_levels_at_gamma_ev": 0.994, "failures": [], "structure_from_the_learned_potential": {"cubic_cell_side_angstrom": 13.622, "positions_angstrom": {"Ga": [[3.631, 12.019, 12.605], [12.445, 4.455, 8.378], [2.844, 5.498, 11.679], [10.701, 11.674, 7.053], [9.972, 8.211, 5.394], [12.604, 0.82, 8.272], [12.275, 5.322, 2.876], [6.508, 2.816, 1.723], [12.491, 1.225, 3.464], [11.259, 8.252, 7.446], [1.016, 6.941, 10.88], [9.657, 1.35, 13.213], [5.961, 9.107, 10.795], [2.006, 9.137, 6.478], [6.609, 6.934, 11.825], [6.751, 11.918, 7.96], [8.885, 5.799, 7.505], [12.135, 7.788, 13.548], [7.723, 12.323, 4.308], [4.132, 11.615, 2.985], [9.314, 5.236, 0.388], [0.333, 2.635, 11.432], [13.601, 8.487, 3.27], [13.106, 10.207, 9.531], [6.492, 3.667, 11.285], [0.594, 12.728, 1.751]], "Ge": [[10.574, 10.828, 2.198], [7.152, 10.18, 0.834], [11.544, 9.556, 3.981], [8.044, 0.935, 1.402], [4.877, 4.956, 7.214], [2.421, 4.89, 6.996], [13.614, 0.21, 11.854], [13.068, 4.145, 13.135], [0.516, 5.292, 1.39], [7.354, 5.141, 1.748], [8.256, 10.455, 2.892], [10.759, 9.806, 13.603], [5.394, 7.391, 7.354], [1.766, 2.757, 5.882], [5.591, 9.018, 5.436], [6.826, 12.602, 0.419], [5.779, 6.495, 0.458], [5.141, 2.716, 3.826], [3.635, 6.466, 3.699], [11.812, 12.948, 1.934], [3.95, 4.907, 0.133], [2.673, 2.77, 3.556], [13.173, 1.654, 5.948], [5.127, 8.802, 1.029], [5.046, 1.043, 5.668], [6.049, 3.143, 8.725], [4.123, 8.967, 3.341], [2.054, 6.756, 5.533], [1.048, 5.306, 8.947], [1.875, 9.7, 4.115], [6.651, 13.101, 11.606], [2.701, 4.792, 2.204], [5.39, 5.006, 4.799], [10.862, 3.383, 0.324], [7.78, 8.603, 4.435], [9.29, 1.971, 6.559], [4.916, 11.03, 6.666], [7.404, 6.184, 3.921], [11.5, 13.431, 13.128], [3.017, 10.64, 8.168], [5.388, 12.467, 4.813]], "Se": [[8.103, 1.384, 11.23], [0.024, 8.542, 7.812], [8.492, 3.606, 8.402], [4.52, 13.034, 0.999], [12.387, 6.078, 11.813], [0.71, 7.699, 1.009], [0.221, 12.737, 9.618], [8.434, 5.309, 11.602], [1.263, 12.11, 13.071], [1.85, 12.1, 3.713], [4.022, 9.597, 12.565], [3.081, 1.12, 7.018], [10.939, 11.462, 11.948], [4.989, 5.633, 10.444], [8.503, 11.159, 6.372], [4.16, 8.621, 9.112], [12.363, 11.409, 5.41], [4.419, 13.381, 10.82], [8.579, 8.942, 13.006], [13.26, 6.548, 4.819], [8.889, 0.658, 3.655], [5.127, 2.853, 13.233], [10.835, 6.269, 8.854], [11.99, 2.578, 9.945], [10.699, 6.894, 1.775], [9.481, 5.666, 5.141], [6.72, 0.854, 7.486], [10.738, 10.134, 8.984], [2.2, 3.494, 10.234], [10.281, 0.158, 8.186], [11.656, 3.485, 6.281], [7.6, 7.658, 8.249], [0.596, 9.24, 11.378], [1.022, 1.597, 2.085], [11.052, 3.217, 2.805], [7.422, 11.199, 10.245]]}}, "structure_relaxed_by_dft": {"cubic_cell_side_angstrom": 13.64, "positions_angstrom": {"Ga": [[3.592, 11.971, 12.643], [12.455, 4.462, 8.413], [2.879, 5.501, 11.687], [10.705, 11.696, 7.12], [10.02, 8.208, 5.421], [12.636, 0.771, 8.288], [12.291, 5.374, 2.897], [6.545, 2.83, 1.67], [12.429, 1.288, 3.425], [11.205, 8.24, 7.504], [1.064, 6.939, 10.837], [9.694, 1.425, 13.24], [5.961, 9.128, 10.817], [2.006, 9.13, 6.498], [6.661, 6.962, 11.82], [6.736, 11.884, 7.968], [8.892, 5.747, 7.5], [12.236, 7.84, 13.51], [7.748, 12.369, 4.306], [4.072, 11.681, 3.02], [9.409, 5.354, 0.424], [0.416, 2.585, 11.474], [13.622, 8.516, 3.273], [13.083, 10.19, 9.519], [6.503, 3.673, 11.4], [0.584, 12.828, 1.737]], "Ge": [[10.66, 10.839, 2.213], [7.225, 10.194, 0.831], [11.612, 9.608, 4.057], [8.074, 0.945, 1.381], [4.889, 4.851, 7.158], [2.419, 4.82, 6.971], [13.634, 0.154, 11.875], [13.163, 4.137, 13.161], [0.507, 5.308, 1.414], [7.422, 5.161, 1.746], [8.323, 10.517, 2.894], [10.816, 9.841, 13.599], [5.404, 7.327, 7.342], [1.717, 2.737, 5.807], [5.627, 9.025, 5.444], [6.871, 12.612, 0.411], [5.845, 6.523, 0.46], [5.148, 2.711, 3.759], [3.598, 6.465, 3.768], [11.8, 13.007, 1.925], [3.959, 4.977, 0.149], [2.651, 2.776, 3.513], [13.149, 1.614, 5.93], [5.229, 8.835, 1.072], [4.998, 1.043, 5.591], [6.088, 3.041, 8.704], [4.16, 8.899, 3.391], [2.034, 6.759, 5.584], [1.054, 5.295, 8.918], [1.902, 9.726, 4.112], [6.593, 13.181, 11.642], [2.697, 4.835, 2.219], [5.399, 5.017, 4.741], [10.907, 3.457, 0.314], [7.839, 8.635, 4.425], [9.409, 1.992, 6.525], [4.866, 11.004, 6.72], [7.417, 6.215, 3.917], [11.493, 13.482, 13.12], [2.948, 10.628, 8.219], [5.41, 12.413, 4.838]], "Se": [[8.047, 1.472, 11.219], [13.594, 8.573, 7.774], [8.539, 3.546, 8.412], [4.507, 12.999, 1.018], [12.462, 6.065, 11.819], [0.758, 7.714, 1.001], [0.232, 12.703, 9.625], [8.455, 5.292, 11.625], [1.212, 12.028, 13.128], [1.806, 12.159, 3.722], [4.019, 9.553, 12.62], [3.046, 1.079, 6.956], [10.738, 11.556, 11.979], [5.067, 5.584, 10.473], [8.507, 11.186, 6.387], [4.168, 8.609, 9.125], [12.391, 11.506, 5.482], [4.341, 13.394, 10.874], [8.663, 8.849, 13.095], [13.258, 6.557, 4.862], [8.789, 0.801, 3.698], [5.069, 2.864, 13.273], [10.813, 6.235, 8.892], [12.103, 2.551, 9.953], [10.787, 7.016, 1.832], [9.455, 5.606, 5.133], [6.698, 0.853, 7.394], [10.698, 10.122, 9.045], [2.25, 3.493, 10.229], [10.294, 0.173, 8.229], [11.664, 3.514, 6.309], [7.602, 7.618, 8.229], [0.577, 9.24, 11.359], [0.964, 1.698, 2.015], [11.011, 3.286, 2.805], [7.413, 11.278, 10.284]]}}, "run_times": ["melt and quench on a learned NEP in LAMMPS, and an anneal on PET-MAD-S 1.6, 6 runs (97 to 103 atoms): 1,288 to 1,417 s each on 4 vCPUs (AMD EPYC).", "r²SCAN+rVV10 relaxation in VASP, 6 runs (97 to 103 atoms): 234 to 1,193 s each on 16 vCPUs (AMD EPYC).", "r²SCAN response to a field in VASP, 4 runs (97 to 103 atoms): 1,047 to 2,219 s each on 16 vCPUs (AMD EPYC, Intel Xeon).", "r²SCAN+rVV10 force constants in VASP, 4 runs (97 to 103 atoms): 448 to 628 s each on 16 vCPUs (AMD EPYC, Intel Xeon).", "r²SCAN+rVV10 elastic constants in VASP, 6 runs (97 to 103 atoms): 528 to 1,800 s each on 16 vCPUs (AMD EPYC, Intel Xeon).", "HSE06 levels in VASP, 4 runs (97 to 103 atoms): 138 to 219 s each on 16 vCPUs (AMD EPYC, Intel Xeon).", "r²SCAN optical spectrum in VASP, 4 runs (97 to 103 atoms): 308 to 849 s each on 16 vCPUs (AMD EPYC, Intel Xeon)."]}